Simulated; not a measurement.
{"formula": "Co3Ni3Rh2", "space_group": "Pmmn", "property": "Bader charges", "method": {"name": "r²SCAN, with Bader's analysis of the density", "program": "our DFT code", "known_error": "In our tests on over 100 crystals, our DFT code's and VASP's mean charges of an element differed by 0.01 e in the median, and by about 0.3 e at most, in perchlorates, where our DFT code's match a calculation with all the electrons."}, "notes": ["A Bader charge is not an oxidation state: in a salt it's usually smaller, and in an alloy it also counts how the atoms share the space.", "Our own script averages the atoms' charges, and gives any maximum of the density on a bond between two like atoms of a non-metal or metalloid to those atoms.", "Electrons between the atoms, as in an electride, count as an atom's unless the density has a maximum there.", "The remaining notes are on the crystal's structure and ground state.", "r²SCAN puts the magnetic metals Cr, Fe and Co too low in energy beside many of their compounds, so one that has been made can seem unstable, most of all where that element is among its competing phases.", "r²SCAN can give a metal moments that are too large, or that the real one lacks, and can choose the wrong order."], "caution": "The crystal's structure or ground state is in some doubt; see the notes after the results.", "structure": {"origin_choice": 2, "cell": {"a": 4.101, "b": 10.219, "c": 4.424}, "sites": [["Co", "2a", 0.25, 0.25, 0.1716], ["Co", "4e", 0.25, 0.4993, 0.1607], ["Ni", "2b", 0.25, 0.75, 0.1554], ["Ni", "4e", 0.25, 0.1316, 0.6856], ["Rh", "4e", 0.25, 0.6192, 0.6562]], "relaxed_in": "r²SCAN", "starting_structure": "a calculated one from the Alexandria database"}, "values": {"mean_charges_e": {"Co": 0.27, "Ni": -0.01, "Rh": -0.4}, "mean_basin_volumes_Å3": {"Co": 10.3, "Ni": 10.7, "Rh": 14.7}}, "ground_state": {"method": "r²SCAN", "program": "our DFT code", "energy_above_hull_meV_per_atom": 2, "magnetic_order": "ferromagnetic"}, "notes_on_the_results": {"notes": ["The remaining notes are on the crystal's structure and ground state.", "The ground state leaves out spin–orbit coupling, which is strong on Rh, and can change or remove the moments, and with them the order and any gap."]}, "run_times": {"this_property": ["Our DFT code, r²SCAN single point with Bader charges (16 atoms, 504 k-points, spin-polarised): 2.4 min on 16 vCPUs (AMD EPYC)."]}}